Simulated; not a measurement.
{"formula": "Cs2LiGaF6", "space_group": "P-3m1", "property": "lattice thermal conductivity", "of": {"temperature_K": 300}, "method": {"name": "the phonons' Boltzmann equation with three-phonon, four-phonon and isotope scattering, and wave-like tunnelling between branches, on forces from r²SCAN", "program": "The DFT code, phono3py 4.13 and FourPhonon 1.3, with our own scripts for the force constants", "known_error": "In our tests near 300 K, some in PBEsol, crystals that were too anharmonic for this method or had imaginary modes came out at 0.3 to 4 times the measured value."}, "notes": ["Wavevectors q are in the reciprocal axes of the conventional cell.", "The remaining notes are on the crystal's structure and ground state.", "The gap of a halide in r²SCAN is typically 25 to 35% too narrow, by our tests."], "caution": "Some of these results are doubtful; see the notes after them.", "values": {"conductivity_W_per_m_K": null}, "structure": {"cell": {"a": 6.231, "c": 5.047}, "sites": [["Cs", "2d", "1/3", "2/3", 0.2276], ["Li", "1a", 0, 0, 0], ["Ga", "1b", 0, 0, 0.5], ["F", "6i", 0.1388, 0.8612, 0.731]], "relaxed_in": "r²SCAN", "starting_structure": "a measured one from the Crystallography Open Database"}, "ground_state": {"method": "r²SCAN", "program": "dft", "energy_above_hull_meV_per_atom": 0, "magnetic_order": "none"}, "notes_on_the_results": {"notes": ["The conductivity isn't settled, since at 300 K the calculated widths of its phonons are on average 9.5% of their frequencies, and we trust this perturbation theory only up to 8%. The fitted force constants give no imaginary phonon.", "The solution itself came to 1.26 W/(m K), as a mean over directions. That and the figures below may be far off, and count as no values. In our tests, crystals that were too anharmonic mostly came out at 0.4 to 0.9 times their measured conductivities, but CuI at 4 times. The force constants were fitted to the forces in 96 randomly displaced supercells, with Born charges found by perturbation theory with r²SCAN.", "By direction, the solution came to 0.99 W/(m K) in the plane of a and b, and 1.82 along c.", "The heat capacity is 2.12 MJ/(m³ K). In displacements as large as classical thermal motion's, the cubic forces are 24% of the harmonic ones. The strongest bonds set that figure, which says little of a loosely held atom. Over all the modes, most of which carry little heat, the phonons' widths are on average 9.5% of their frequencies. Four-phonon collisions make 21% of the scattering of those that carry the heat.", "Half of the heat is carried by phonons below 50 cm⁻¹, and nine tenths below 137, in a spectrum that reaches 576 and whose widest gap runs from 413 to 460. Half is carried by free paths of over 5.9 nm, in modes that hold 2.3% of the heat capacity. Half is carried by phonons that are faster than 1.9 km/s, and half by those that live longer than 2.7 ps. These medians follow whichever modes still carry the heat, so more scattering can raise them.", "By frequency, in steps of 50 cm⁻¹ from zero, the shares of the heat are 50, 31, 10, 0, 1, 1 and 2%, with 4% above 350. By branch, counted from the lowest at each wavevector, the first 6 carry 13, 20, 18, 11, 6 and 5%, and the other 24 together 28%.", "These are the 8 modes with the largest shares of the heat on this mesh of 891 wavevectors, each with its number of equivalent wavevectors, its frequency, speed and lifetime, and their joint share: branch 3 at q = (1/9, 0, 0), ×6, 22 cm⁻¹, 3.2 km/s, 20 ps, 6.2%; branch 2 at q = (0, 1/9, 1/11), ×6, 21 cm⁻¹, 2.2 km/s, 27 ps, 3.1%; branch 2 at q = (1/9, 0, 0), ×6, 12 cm⁻¹, 1.7 km/s, 35 ps, 3.1%; branch 2 at q = (1/9, 0, 1/11), ×6, 21 cm⁻¹, 2.0 km/s, 24 ps, 2.4%; branch 3 at q = (1/9, 1/9, 0), ×6, 38 cm⁻¹, 2.8 km/s, 9.6 ps, 1.6%; branch 1 at q = (1/9, 0, 0), ×6, 9 cm⁻¹, 1.3 km/s, 30 ps, 1.4%; branch 2 at q = (1/9, 1/9, 1/11), ×12, 26 cm⁻¹, 1.9 km/s, 7.5 ps, 1.2%; branch 3 at q = (1/9, 0, 1/11), ×6, 28 cm⁻¹, 2.7 km/s, 5.7 ps, 1.0%. The modes nearest Γ also stand for the longer waves that the mesh misses, so their shares, and those of the lowest frequencies, depend on the mesh. The four-phonon rates are sampled at random, so the lifetime and share of a mode that is scattered mostly that way can be far off.", "It would be 28% higher without four-phonon scattering, the same with one isotope of each element, and 1% lower by relaxation times, which treat every collision as resisting the flow. Tunnelling between modes gives 18% of it, or 0.23 W/(m K), which is left out of the shares of the heat above. Our own correction for the longest sound waves, which phono3py's mesh samples poorly, gives 8% of the conductivity. In grains of 100 nm, whose walls scatter every phonon, it is 1.13 W/(m K), or 90% as much. That includes 0.23 W/(m K) of tunnelling, which was calculated again with the walls' scattering added to the modes' widths. Of the heat in those grains, tunnelling aside, half is carried below 53 cm⁻¹ and nine tenths below 147, and the lowest three branches carry 45%. With tunnelling, the conductivity within such a grain is 0.84 W/(m K) along a, 0.84 along b and 1.72 along c. Tunnelling isn't calculated again for the mean values without four-phonon scattering and with one isotope of each element, but is held at 0.23 W/(m K).", "By the fitted force constants, the lowest optical mode at Γ is 47 cm⁻¹, moving the atoms mostly along c, with 100% of its kinetic energy on Cs; and the lowest mode of the waves that double the cell, at M, is 32 cm⁻¹, moving the atoms mostly along c, with 40% of its kinetic energy on F, 32% on Cs and 25% on Ga. Under 40 cm⁻¹ the fit can be off by tens of cm⁻¹, and can hide a weak instability. A mode can be low because its atoms are heavy, so these shares needn't show which atom is held most loosely.", "At 300 K its phonons are strongly damped. Heat then also shifts their frequencies, which is left out, and can change the value by a third or more.", "A separate calculation of its harmonic spectrum, by frozen waves, found no imaginary mode at its own wavevectors."]}, "run_times": {"this_property": ["Drawing of randomly displaced supercells: 1 s on 4 vCPUs (Intel Xeon).", "r²SCAN single point, 98 runs: from 8 s (30 atoms, 4 k-points) to 24 s (50 atoms, 6 k-points) on 4 vCPUs (AMD EPYC), summing to 22 min.", "r²SCAN single point, 2 runs (50 atoms, 9 k-points): 8 to 9 s each on 16 vCPUs (AMD EPYC).", "r²SCAN DFPT permittivity and Born charges with their ground state (10 atoms, 80 k-points, further k-points of its own for the field's response): 9 s on 16 vCPUs (AMD EPYC).", "phono3py and FourPhonon, phonon Boltzmann transport with three-phonon scattering and randomly sampled four-phonon processes, after a fit of force constants to given forces (10 atoms, 891 three-phonon q-points): 4.2 min on 16 vCPUs (AMD EPYC).", "Together these used 2.7 vCPU-hours."]}}